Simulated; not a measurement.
{"formula": "AlSb", "space_group": "F-43m", "property": "sound speeds, the Debye temperature, and rough estimates of the thermal conductivity", "method": {"name": "Christoffel's equation for sound, starting from the crystal as relaxed in MS2", "program": "VASP 6.6.1", "run_in": "MS2", "by_quantity": ["Debye temperature, longitudinal speed of sound, transverse speed of sound: MS2, from the elastic constants"], "in_general": "The elastic constants, from strained cells in the ground state's own method, give the speeds and the Debye temperature. Cahill's model gives the conductivity of a glass, and Slack's formula a rough one for the crystal, with no scattering calculated and the anharmonicity guessed from Poisson's ratio. In our test on 51 measured crystals, with r²SCAN's elastic constants, Slack's was typically off by a factor of 2.6, either way. The ground state's own program gives the stresses. Our own scripts fit the elastic constants to them, and apply the published formulas."}, "structure": {"cell": {"a": 6.184}, "sites": [["Al", "4a", 0, 0, 0], ["Sb", "4c", 0.25, 0.25, 0.25]], "relaxed_in": "MS2", "starting_structure": "a measured one from the Crystallography Open Database"}, "values": {"longitudinal_sound_speed_of_a_polycrystal_in_km/s": 4.85, "shear_sound_speed_of_a_polycrystal_in_km/s": 2.77, "Debye_mean_of_the_sound_speeds_in_km/s": 3.06, "highest_sound_speed_in_any_direction_in_km/s": 5.12, "lowest_sound_speed_in_any_direction_in_km/s": 2.32, "acoustic_impedance_of_a_polycrystal_in_MRayl": 20.2, "Debye_temperature_from_the_elastic_constants_in_K": 294, "least_lattice_thermal_conductivity_at_300_K_by_Cahill's_model_in_W/(m_K)": 0.57, "lattice_thermal_conductivity_at_300_K_by_Slack's_formula_in_W/(m_K)": 16.6}, "notes_on_the_results": {"notes": ["Sound, from the elastic constants by VASP's MS2: in a polycrystal 4.85 km/s lengthwise and 2.77 in shear, from a bulk modulus of 55.4 GPa, a shear modulus of 32.1 GPa and a density of 4.18 g/cm³. Its acoustic impedance is 20.2 MRayl.", "The three waves' speeds in km/s are 4.52, 3.12 and 3.12 along a. Over all directions they range from 2.32 to 5.12.", "Debye temperature: 294 K, from a mean speed of 3.06 km/s, which is over the single crystal's directions and weights the slowest waves most.", "Cahill's model gives 0.57 W/(m K) at 300 K for the conductivity that its lattice would have as a glass, which is roughly the least that it could have.", "Slack's formula gives 17 W/(m K) at 300 K, for 2 atoms in the primitive cell and a Grüneisen parameter of 1.54, which is only guessed from Poisson's ratio, 0.26. No scattering of phonons was calculated."]}, "run_times": {"this_calculation": ["The learned potential PET-OMat, finite-difference Hessian to precondition DFT's relaxation, 2 runs (2 atoms): 9 s each on 4 vCPUs (AMD EPYC).", "VASP, MS2 relaxation in a fixed cell for the elastic constants, 2 runs (2 atoms, 7×7×7 k-mesh, 3 steps): 80 to 84 s each on 4 vCPUs (Intel Xeon).", "Together these used 12 vCPU-minutes."]}}